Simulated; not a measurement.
{"formula": "DyZnPO", "space_group": "R-3m", "property": "elastic stiffness", "method": {"name": "r²SCAN, from the stresses under strains of about 1% with the atoms relaxed, at 0 K", "program": "our DFT code", "known_error": "In our tests of r²SCAN on semiconductors and insulators without moments, the bulk modulus was typically 6% from the measured one (167 crystals), and the shear modulus 4%, mostly too high (57)."}, "notes": ["The constants are the independent ones, in Voigt's notation, with x along a and y in the plane of a and b.", "The first three moduli are a polycrystal's, as Hill's means of Reuss's and Voigt's bounds, and they give the sound speeds and the Debye temperature. The hydrostatic bulk modulus is a single crystal's, in the limit of zero pressure. The minimum conductivity is Cahill's estimate of what vibrations alone would carry in the same solid fully disordered, at high temperature, and isn't the crystal's.", "An elastically stable crystal can still have unstable vibrations.", "With 4f held in the core, any softening from those electrons' order or their response to a strain is left out. In our tests on 19 such crystals of trivalent lanthanides, eight of them elements, the bulk modulus was typically 4% from the measured one.", "The remaining notes are on the crystal's structure and ground state.", "Dy is calculated as trivalent, with its 4f electrons held in the core, so their moment and levels are left out. Its PAW file is pslibrary's, regenerated with an added f projector that was set by agreement with VASP.", "The gap in r²SCAN is typically 20 to 30% too narrow, by our tests."], "caution": "The crystal's structure or ground state is in some doubt; see the notes after the results.", "values": {"bulk_modulus_GPa": 111, "shear_modulus_GPa": 63.3, "young_modulus_GPa": 160, "poisson_ratio": 0.26, "elastically_stable": true, "elastic_constants_GPa": {"C11": 209, "C12": 78.7, "C13": 57.7, "C33": 199, "C44": 56.6, "C14": -4.6}, "density_g_per_cm3": 6.98, "hydrostatic_bulk_modulus_GPa": 111, "bulk_modulus_bounds_GPa": [111, 112], "shear_modulus_bounds_GPa": [62.7, 63.8], "universal_anisotropy_index": 0.09, "bulk_over_shear_modulus": 1.76, "young_moduli_along_x_y_z_GPa": [171, 171, 176], "linear_compressibilities_along_x_y_z_per_TPa": [2.79, 2.79, 3.41], "longitudinal_sound_speed_km_per_s": 5.29, "transverse_sound_speed_km_per_s": 3.01, "mean_sound_speed_km_per_s": 3.35, "debye_temperature_K": 393, "minimum_lattice_thermal_conductivity_W_per_m_K": 0.98}, "structure": {"cell": {"a": 3.869, "c": 30.236}, "sites": [["Dy", "6c", 0, 0, 0.1203], ["Zn", "6c", 0, 0, 0.3037], ["P", "6c", 0, 0, 0.3879], ["O", "6c", 0, 0, 0.1945]], "relaxed_in": "r²SCAN", "starting_structure": "a calculated one from the Materials Project"}, "ground_state": {"method": "r²SCAN", "program": "our DFT code", "energy_above_hull_meV_per_atom": 0, "magnetic_order_without_4f_moments": "none"}, "notes_on_the_results": {"notes": ["The remaining notes are on the crystal's structure and ground state.", "Learned potentials relaxed some other structures of this formula and put them higher, and DFT didn't calculate them, so one may still be lower."]}, "run_times": {"this_property": ["Our DFT code, r²SCAN relaxation in a fixed cell for the elastic constants, 4 runs (8 atoms, 169 k-points, 4 steps): 8 to 11 s each on 16 vCPUs (AMD EPYC), summing to 38 s.", "Our DFT code, r²SCAN relaxation in a fixed cell for the elastic constants (8 atoms, 169 k-points, 3 steps): 11 s on 4 vCPUs (AMD EPYC).", "Together these used 11 vCPU-minutes."]}}